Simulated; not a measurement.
{"formula": "Al3O4F", "space_group": "Cc", "property": "spin–orbit splittings at the band edges", "method": {"name": "r²SCAN with spin–orbit coupling", "program": "dft", "known_error": "In our tests on 11 semiconductors with no atom heavier than tellurium, r²SCAN's split-off energies were typically 5% under the measured ones (in Carrier and Wei, arXiv:cond-mat/0403409), while its gaps are usually too narrow, and its spin splittings have had only one test against measurement (Sakano et al., arXiv:1205.3005)."}, "notes": ["The bands, and so the gap, were made self-consistent with spin–orbit coupling, with no atom moved.", "The remaining notes are on the crystal's structure and ground state.", "The gap in r²SCAN is typically 20 to 30% too narrow, by our tests."], "values": {"r²SCAN_gap_without_the_coupling_eV": 6.36, "r²SCAN_gap_with_the_coupling_eV": 6.36, "valence_top_at": "Γ", "conduction_bottom_at": "Γ", "valence_spin_splitting_meV": 0, "valence_spin_splitting_coefficient_α_eV_Å": "under 0.05", "conduction_spin_splitting_meV": 0, "conduction_spin_splitting_coefficient_α_eV_Å": "under 0.05"}, "structure": {"cell": {"a": 9.597, "b": 4.775, "c": 6.665, "beta": 110.49}, "sites": [["Al", "4a", 0, 0.006, 0], ["Al", "4a", 0.1029, 0.489, 0.2036], ["Al", "4a", 0.3559, 0.0183, 0.2694], ["O", "4a", 0.0619, 0.3396, 0.4364], ["O", "4a", 0.1775, 0.1646, 0.1465], ["O", "4a", 0.3996, 0.1667, 0.5461], ["O", "4a", 0.4828, 0.3096, 0.2388], ["F", "4a", 0.287, 0.3383, 0.8327]], "relaxed_in": "r²SCAN", "starting_structure": "a calculated one from the Alexandria database"}, "ground_state": {"method": "r²SCAN", "program": "dft", "energy_above_hull_meV_per_atom": 74, "magnetic_order": "none"}, "notes_on_the_results": {"notes": ["Without the coupling, the valence edge at Γ has three levels within 289 meV. With it, the second pair of levels there lies 123 meV lower than the first, and the third 289 meV lower. The closest fit to one threefold level has a split-off energy of under 1 meV. That doesn't count as a value, since unrelated levels can fit so small an energy by chance.", "Without the coupling, the conduction edge isn't a threefold level that lies clear of the other bands, so it gets no split-off energy.", "Spins at the valence edge: the band's two branches lie within 1 meV of each other. Near Γ they have no splitting that is linear in k, or one with a coefficient under 0.05 eV Å.", "Spins at the conduction edge: the band's two branches lie within 1 meV of each other. Near Γ they have no splitting that is linear in k, or one with a coefficient under 0.05 eV Å."]}, "run_times": {"this_property": ["r²SCAN+SOC single point with band energies (16 atoms, 72 k-points, with a search for the band edges over many further k-points): 21 s on 16 vCPUs (AMD EPYC)."]}}